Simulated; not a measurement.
{"formula": "In3MoO7", "space_group": "P2_1", "property": "band gap and magnetic moments under pressure", "method": {"name": "r²SCAN+U (U = 2.7 eV on Mo), from cells of slightly less and more volume with the shape and atoms relaxed, at 0 K", "program": "dft", "known_error": "In our tests of r²SCAN on nine mostly stiff crystals without moments, the gap's dE/d ln V was on average 1.0 eV from the measured one and its dE/dP 7 meV per GPa, though a soft crystal's error per GPa can be many times that, and those tests say nothing of a magnet's slopes."}, "notes": ["The remaining notes are on the crystal's structure and ground state.", "The gap in r²SCAN+U may be too narrow, but a U on Mo or W can also open a gap in a crystal that is really a metal.", "r²SCAN+U can choose the wrong magnetic order, or give one to a crystal that really has none.", "A U can give moments to a compound with one d electron that really has none, as it does the metal SrVO₃, and VO₂, whose ions really pair.", "With a U, an order of the d orbitals can distort a crystal far more than it really does."], "caution": "Some of these results are doubtful; see the notes after them.", "values": {"gap_slope_with_pressure_meV_per_GPa": null, "gap_slope_with_log_volume_eV": null, "least_direct_gap_slope_with_log_volume_eV": null, "log_moment_slope_with_log_volume": 0.56, "hydrostatic_bulk_modulus_GPa": 156}, "structure": {"cell": {"a": 6.093, "b": 7.248, "c": 6.379, "beta": 108.63}, "sites": [["In", "2a", 0.0024, 0, 0.0234], ["In", "2a", 0.4616, 0.9893, 0.5022], ["In", "2a", 0.488, 0.25, 0.9779], ["Mo", "2a", 0.0016, 0.7556, 0.5032], ["O", "2a", 0.0684, 0.0001, 0.4133], ["O", "2a", 0.1045, 0.2291, 0.8473], ["O", "2a", 0.1137, 0.7788, 0.8334], ["O", "2a", 0.2871, 0.6898, 0.4997], ["O", "2a", 0.3188, 0.2743, 0.5548], ["O", "2a", 0.3809, 0.0032, 0.1576], ["O", "2a", 0.3875, 0.4919, 0.1466]], "relaxed_in": "r²SCAN+U (U = 2.7 eV on Mo)", "starting_structure": "a calculated one from the Alexandria database"}, "ground_state": {"method": "r²SCAN+U", "program": "dft", "energy_above_hull_meV_per_atom": 81, "band_gap_eV": 1.17, "magnetic_order": "ferromagnetic", "kind_of_order_is_decided_in_this_method": false}, "notes_on_the_results": {"notes": ["With 2% less and more volume (steps of 0.02 in ln V), and the shape and atoms relaxed, in the same magnetic order, the pressure changes by +3.51 and −2.73 GPa, which is a bulk modulus of 156 GPa. Each 1% of volume changes a by 0.18%, b by 0.36% and c by 0.45%, and the angles too.", "The r²SCAN+U gap changes by +98 meV when squeezed and by −109 meV when stretched. Those make no single slope. The squeezed side alone gives a dE/d ln V of −4.88 eV and the stretched side −5.46, and neither counts as a result.", "The least direct gap changes by +72 meV when squeezed and by −170 meV when stretched. Those make no single slope. The squeezed side alone gives a dE/d ln V of −3.58 eV and the stretched side −8.50, and neither counts as a result.", "The integral of the spin density's size, which is 0.11 μB per atom, changes by −0.95% when squeezed and by +1.31% when stretched, so d ln m/d ln V is 0.56. The net moment doesn't change.", "The remaining notes are on the crystal's structure and ground state.", "The crystal's relaxation began in space group C222_1 with 22 atoms in the primitive cell, and didn't keep that symmetry.", "The magnetic order is undecided, since an order that lay near or below parallel spins in rougher runs has no final run on this structure."]}, "run_times": {"this_property": ["r²SCAN+U relaxation in a fixed cell, 11 runs (44 atoms, 84 k-points, spin-polarised): from 4.6 min (4 steps) to 17 min (9 steps) on 16 vCPUs (AMD EPYC), summing to 1.8 h.", "r²SCAN+U single point, 3 runs (22 atoms, 144 k-points, spin-polarised): 48 to 60 s each on 16 vCPUs (AMD EPYC), summing to 2.7 min.", "r²SCAN+U single point with band energies, 3 runs (22 atoms, 144 k-points, spin-polarised): from 51 s to 70 s (both of those: bands at 38 k-points) on 16 vCPUs (AMD EPYC), summing to 3.0 min.", "Together these used 31 vCPU-hours."]}}